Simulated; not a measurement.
{"formula": "Cs8CmO6", "space_group": "P-1", "property": "magnetic ground state among collinear orders", "method": {"name": "r²SCAN+rVV10", "program": "dft", "known_error": "On compounds of Ce, Yb and the actinides in our tests, it told rightly whether a magnet has a net moment or is an antiferromagnet in 29 of 41, and gave moments to 30 of 43 that have no magnetic order."}, "notes": ["The moments are spins alone, and a site's is that within a sphere whose radius is about 0.4 of its atom's shortest bond.", "A label such as O2 counts that element's sites, in the structure's order.", "The values with spin–orbit coupling rest on a further run, with no atom moved and the spins started along c. All the others leave it out.", "Nearly all the compounds of Cm from which the hull is built are copies of like elements' compounds, so a missing competing phase is likelier than usual.", "A partly filled 5f shell has several states in r²SCAN, and a calculation can end in one that is up to 0.1 eV per atom above the lowest, with another gap and another ranking of the magnetic orders. An order of the 5f electrons can distort a crystal far more here than it really does: in our tests it strained a cubic one by 3.5%.", "The moments on curium are the spins alone, without the orbital moment, which opposes the spin and is usually as large or larger. The real moments on curium, and their order, may be quite different, or they may vanish.", "r²SCAN puts the filled 5f levels of curium too high and the empty ones too low, so the real gap may be much wider than r²SCAN's, as it was by 1.5 to 2 eV in our tests of three dioxides."], "caution": "Some of these results are doubtful; see the notes after them.", "values": {"magnetic_order": "ferromagnetic", "kind_of_order_is_decided_in_this_method": false, "net_moment_μB_per_formula_unit": 6.0, "magnetisation_T": 0.17, "site_moments_μB": {"Cm": 5.61, "O2": -0.16}, "with_spin_orbit": {"sizes_of_spin_moments_μB": {"Cm": 5.38, "O": {"from": 0.0, "to": 0.13}}, "net_spin_moment_μB_per_formula_unit": 5.84}, "without_it_on_the_same_k_points": {"sizes_of_spin_moments_μB": {"Cm": 5.61, "O": {"from": 0.0, "to": 0.16}}, "net_spin_moment_μB_per_formula_unit": 6.0}, "list_of_orders_from_another_structure_or_filling": [{"order": "parallel spins", "energy_meV_per_magnetic_atom": 0}, {"order": "spins opposed in none of the Cm–Cm pairs at 7.16 Å, none at 7.19 Å and all at 10.04 Å", "energy_meV_per_magnetic_atom": 0.0}, {"order": "spins opposed in none of the Cm–Cm pairs at 7.16 Å, all at 7.19 Å and none at 10.04 Å", "energy_meV_per_magnetic_atom": 0.2}, {"order": "spins opposed in all of the Cm–Cm pairs at 7.16 Å, half at 7.19 Å and none at 10.04 Å", "energy_meV_per_magnetic_atom": 0.3}]}, "structure": {"cell": {"a": 7.158, "b": 7.186, "c": 10.037, "alpha": 110.74, "beta": 90.11, "gamma": 119.87}, "sites": [["Cs", "2i", 0.1017, 0.5502, 0.3168], ["Cs", "2i", 0.2391, 0.1324, 0.6822], ["Cs", "2i", 0.3275, 0.655, 0], ["Cs", "2i", 0.4475, 0.2053, 0.3086], ["Cm", "1a", 0, 0, 0], ["O", "2i", 0.0504, 0.8452, 0.1651], ["O", "2i", 0.199, 0.9123, 0.8654], ["O", "2i", 0.3128, 0.3736, 0.1642]], "relaxed_in": "r²SCAN+rVV10", "starting_structure": "a guess, made by putting other elements into another crystal's structure, with its cell estimated from like compounds, by learned potentials and a fit to DFT's volumes"}, "ground_state": {"method": "r²SCAN+rVV10", "program": "dft", "energy_above_hull_meV_per_atom": 38}, "notes_on_the_results": {"notes": ["By their coarse meshes of k-points, the list's energies can be several meV off.", "The runs in the list of orders had another structure, spin state or filling of the orbitals than the ground state, so their energies don't measure the coupling of its spins.", "The crystal's relaxation began in space group R-3 with 15 atoms in the primitive cell, and didn't keep that symmetry.", "The magnetic order is undecided, since the lowest states are too close to rank with confidence. One of them has opposed spins and no net moment, and the values are for another. The spins lie 7.2 Å or more apart and hardly couple, so they would be paramagnetic at all but the lowest temperatures.", "This is the lowest state found from 15 collinear starts. The list's distances and energies, per Cm, are from rougher runs with fewer k-points, on one structure close to the final one. With the two compared states relaxed and with the full k-points, the best other state lies within 0.1 meV per Cm of it.", "The starting structure's symmetry leaves electrons in a partly filled degenerate level, so strains that split it were tried too, and led to this state.", "Parallel spins gain 193 meV per Cm on leaving the crystal's symmetry, under which the electrons share a degenerate level's orbitals equally. That comes from filling some of those orbitals rather than others, together with the distortion, and mostly from the filling if the atoms hardly move.", "Spin–orbit coupling, which the search of orders leaves out, splits an f shell's levels by itself, so the real crystal may gain nothing by distorting."]}}